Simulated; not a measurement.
{"formula": "Ba2CuTeO6", "space_group": "C2/m", "property": "relaxed structure and ground state", "method": {"name": "PBE+D3", "program": "dft", "in_general": "The crystal is relaxed with density functional theory in a plane-wave PAW code, using PBE+D3, with spin. That is PBE, a GGA functional, with the D3(BJ) correction for dispersion forces. DFT starts from a learned potential's guess (PET-MAD or PET-OMat) where that lies near the starting structure, and from the starting structure too where the guess goes far. A few collinear magnetic orders are tried wherever a moment survives, and the relaxation keeps the starting symmetry unless such an order lowers it. All this is at 0 K, for perfectly ordered crystals, without zero-point energy, spin–orbit coupling or a Hubbard U."}, "caution": "Some of these results are doubtful; see the notes after them.", "structure": {"cell": {"a": 10.396, "b": 5.71, "c": 10.189, "beta": 106.95}, "sites": [["Ba", "4i", 0.1317, 0, 0.386], ["Ba", "4i", 0.2847, 0, 0.8525], ["Cu", "4i", 0.4069, 0, 0.2137], ["Te", "2a", 0, 0, 0], ["Te", "2d", 0, 0.5, 0.5], ["O", "4i", 0.1675, 0, 0.1457], ["O", "4i", 0.3601, 0, 0.5923], ["O", "8j", 0.0788, 0.2449, 0.9092], ["O", "8j", 0.0986, 0.2684, 0.6338]], "relaxed_in": "PBE+D3", "starting_structure": "a calculated one from the Open Quantum Materials Database", "before_relaxation": {"space_group": "C2/m", "cell": {"a": 10.242, "b": 5.714, "c": 10.159, "beta": 108.12}, "sites": [["Ba", "4i", 0.1287, 0, 0.3735], ["Ba", "4i", 0.2848, 0, 0.8555], ["Cu", "4i", 0.4066, 0, 0.2169], ["Te", "2a", 0, 0, 0], ["Te", "2d", 0, 0.5, 0.5], ["O", "4i", 0.1859, 0, 0.1251], ["O", "4i", 0.3626, 0, 0.5949], ["O", "8j", 0.0502, 0.2431, 0.8876], ["O", "8j", 0.1046, 0.2678, 0.6326]]}}, "values": {"volume_Å3_per_atom": 14.47, "density_g_per_cm3": 6.45, "formation_energy_eV_per_atom": -1.839, "band_gap_eV": 0.78, "least_direct_gap_eV": 0.85, "magnetic_order": "antiferromagnetic", "net_spin_moment_μB_per_formula_unit": 0.0, "largest_atomic_spin_moment_μB": 0.54}, "notes_on_the_results": {"notes": ["Relaxed Ba₂CuTeO₆: space group C2/m, 20 atoms in the primitive cell, 14.47 Å³ per atom, 6.45 g/cm³", "Neighbours: Ba1 has 10 O at 2.58 to 3.16 Å [2 more O at 3.46 Å]. Ba2 has 11 O at 2.76 to 3.28 Å [1 more O at 3.54 Å]. Cu has 6 O (4 at 1.96 to 2.05 and 2 at 2.38 to 2.64 Å). Te1 and Te2 have 6 O at 1.93 to 1.98 Å [TeO₆ octahedron, angles 85 to 95°]. O1 has 1 Te at 1.93 Å, 1 Cu at 2.38 Å and 3 Ba (1 at 2.58 and 2 at 2.90 Å). O2 has 1 Te at 1.95 Å, 1 Cu at 2.64 Å and 4 Ba (1 at 2.67, 2 at 2.86 and 1 at 2.98 Å). O3 has 1 Cu at 1.96 Å, 1 Te at 1.98 Å (Cu–O–Te 161°) and 3 Ba (1 at 2.76, 1 at 2.83 and 1 at 3.28 Å). O4 has 1 Te at 1.96 Å, 1 Cu at 2.05 Å (Te–O–Cu 88°) and 4 Ba at 2.80 to 3.16 Å. The shortest Cu–Te distance is 2.79 Å, Ba–Cu 3.43 Å and Ba–Te 3.51 Å.", "DFT ends in this structure both from the starting structure and from a learned potential's guess.", "Formation energy: −1.839 eV per atom, from bcc Ba (space group Im-3m), fcc Cu (space group Fm-3m), trigonal Te (space group P3_121) and O₂ molecules.", "Magnetism: antiferromagnetic, with no net moment. Spins are opposed in all of the Cu–Cu pairs at 5.26 Å and in half at 5.43 Å. The spins form (110) layers 0.9 to 4.0 Å apart, two up and two down. The moments within atomic spheres, whose radii are about 0.4 of each atom's shortest bond and so grow with it, are Cu ±0.54, O3 ±0.04, O4 ±0.09 μB.", "This is the lowest state found from 13 collinear starts. On the structure relaxed from parallel spins, rougher runs with fewer k-points give the states these energies in meV per Cu, by the share of Cu–Cu pairs that are opposed: this order (all at 5.24 Å, half at 5.44 Å and all at 5.58 Å), −25; none at 5.24 Å, half at 5.44 Å and all at 5.58 Å, −22; all at 5.24 Å, half at 5.44 Å and none at 5.58 Å, −19.2; none at 5.24 Å, half at 5.44 Å and none at 5.58 Å, −14.8; parallel, 0. With each relaxed and with the full k-points, this state lies 27 meV per Cu below parallel spins. The list leaves out further states, from −10.5 up.", "This order shifts atoms by up to 0.01 Å, which is averaged out in the structure above.", "Band gap (PBE+D3): 0.78 eV, indirect. The least direct gap is 0.85 eV. That is in the zone of the magnetic cell, which is twice as large as the crystal's primitive cell and folds its bands."]}, "run_times": {"this_calculation": ["PBE+D3 single point, 10 runs (20 atoms): from 9 s (50 k-points, light settings) to 21 s (50 k-points, spin-polarised, light settings) on 4 vCPUs (AMD EPYC), summing to 2.3 min.", "PBE+D3 single point, 14 runs (spin-polarised): from 7 s (40 atoms, 25 k-points, light settings) to 41 s (40 atoms, 72 k-points) on 16 vCPUs (AMD EPYC), summing to 3.3 min.", "PBE+D3 relaxation, 3 runs (spin-polarised): from 10 s (20 atoms, 32 k-points, 8 steps) to 1.9 min (40 atoms, 40 k-points, 6 steps) on 16 vCPUs, summing to 2.3 min.", "PBE+D3 single point with band energies, 2 runs (40 atoms, 72 k-points, spin-polarised): 63 s (bands at 75 k-points) and 68 s (bands at 101 k-points) on 16 vCPUs (AMD EPYC).", "s-dftd3, D3 dispersion energies at several volumes (20 atoms): 1 s on 4 vCPUs (Intel Xeon).", "Together these used 2.2 vCPU-hours."]}}